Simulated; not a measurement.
{"formula": "Ba2MgWO6", "space_group": "Fm-3m", "property": "relaxed structure and ground state", "method": {"name": "vdW-DF-cx", "program": "VASP 6.6.1", "in_general": "The crystal is relaxed with density functional theory in VASP, a plane-wave PAW code, using vdW-DF-cx, a nonlocal van der Waals functional, with spin. DFT starts from a learned potential's guess (PET-MAD or PET-OMat) where that lies near the starting structure, and from the starting structure too where the guess goes far. A few collinear magnetic orders are tried wherever a moment survives, and the relaxation keeps the starting symmetry unless such an order lowers it. All this is at 0 K, for perfectly ordered crystals, without zero-point energy, spin–orbit coupling or a Hubbard U. VASP gives the energies, forces and stresses, and our own optimiser moves the atoms and the cell, with the stress corrected for the finite cutoff."}, "values": {"volume_Å3_per_atom": 13.23, "density_g_per_cm3": 7.26, "formation_energy_eV_per_atom": -2.928, "band_gap_eV": 2.92, "least_direct_gap_eV": 2.97, "magnetic_order": "none"}, "structure": {"cell": {"a": 8.089}, "sites": [["Ba", "8c", 0.25, 0.25, 0.25], ["Mg", "4a", 0, 0, 0], ["W", "4b", 0.5, 0.5, 0.5], ["O", "24e", 0.2609, 0, 0]], "relaxed_in": "vdW-DF-cx", "starting_structure": "a measured one from the Crystallography Open Database", "before_relaxation": {"space_group": "Fm-3m", "cell": {"a": 8.108}, "sites": [["Ba", "8c", 0.25, 0.25, 0.25], ["Mg", "4a", 0, 0, 0], ["W", "4b", 0.5, 0.5, 0.5], ["O", "24e", 0.262, 0, 0]]}}, "measured": ["Measured at an unlisted temperature: a = 8.108 Å (Day et al., Journal of Solid State Chemistry, 2011; COD 1563080). The relaxed volume is 0.7% smaller. In the measured cell, the relaxed fractional coordinates put every atom within 0.01 Å of its measured place."], "notes_on_the_results": {"notes": ["Relaxed Ba₂MgWO₆: space group Fm-3m, 10 atoms in the primitive cell, 13.23 Å³ per atom, 7.26 g/cm³", "Neighbours: Ba has 12 O at 2.86 Å [BaO₁₂ cuboctahedron]. Mg has 6 O at 2.11 Å [MgO₆ octahedron]. W has 6 O at 1.93 Å [WO₆ octahedron]. O has 1 W at 1.93 Å, 1 Mg at 2.11 Å and 4 Ba at 2.86 Å. The shortest Ba–Mg distance is 3.50 Å and Ba–W 3.50 Å.", "Formation energy: −2.928 eV per atom, from bcc Ba (space group Im-3m), hcp Mg (space group P6_3/mmc), bcc W (space group Im-3m) and O₂ molecules.", "Magnetism: no moments survive from a start with parallel spins.", "Band gap (vdW-DF-cx): 2.92 eV, indirect, from Γ to X. The least direct gap is 2.97 eV, at X."]}, "run_times": {"this_calculation": ["VASP, vdW-DF-cx single point, 2 runs (10 atoms): 37 s (4×4×4 k-mesh, spin-polarised, light settings) and 41 s (6×6×6 k-mesh) on 16 vCPUs (AMD EPYC).", "The learned potential PET-OMat, finite-difference Hessian to precondition DFT's relaxation (10 atoms): 10 s on 4 vCPUs (AMD EPYC).", "VASP, vdW-DF-cx relaxation (10 atoms, 4×4×4 k-mesh, 3 steps): 96 s on 16 vCPUs (AMD EPYC).", "VASP, vdW-DF-cx single point with band energies (10 atoms, 4×4×4 k-mesh, bands at 50 k-points): 3.1 min on 16 vCPUs (AMD EPYC).", "Together these used 97 vCPU-minutes."]}}